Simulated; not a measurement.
{"material": "amorphous Sr₀.₇La₀.₃O₀.₇N₀.₃ on monolayer WS₂", "family": "amorphous insulators on monolayer channels", "design": {"channel": "WS2", "host": "Sr", "guest": "La", "share": 0.3, "nitrogen": 0.3}, "what": "one periodic stack of partly crystallised Sr₀.₇La₀.₃O₀.₇N₀.₃ and monolayer WS₂, with two interfaces", "formula": "La16Sr38W12H8N18O39S24", "method": "A stack is periodic, with one perfect trigonal prismatic sheet of 12 formula units between the two faces of a film of the insulator. The film was melted and quenched alone by the learned potential PET-MAD, with every mass set to 25 u, and four hydrogens on each face, which extra anions balance (two H₂O in an oxide). Restraints kept it within 21 Å, the anions apart, and each hydrogen on an anion near its face. That potential, with D3's dispersion, laid the sheet on the film and set the stack's height. Then r²SCAN+rVV10 relaxed its atoms for up to about eight steps at Γ, and r²SCAN at one other k-point lined up the sheet and the film's middle by the potentials at their atoms. The insulator's edges are medians over 6 cells of the glass alone, which PET-MAD quenched and r²SCAN relaxed. They are from PBE0 with 1/ε∞ of exact exchange, in one snapshot of PET-MAD's zero-point and 300 K vibrations. The sheet is cut from the 2H crystal, as r²SCAN+rVV10 relaxes that. Its edges are the free sheet's in HSE06, each moved as spin–orbit coupling moves r²SCAN's. The code is our DFT code, but for the crystal, the spin–orbit shifts and the glass's ε∞, which are VASP's.", "check_against_measurements": {"summary": "This method failed its check, against 20 barriers for holes by photoemission on MoS₂ and WS₂ of one or more layers. A change of insulator was 1.31 eV off (root mean square), where 0.5 was allowed and predicting no change gives 1.28. The values were 1.0 eV off, and the worst, one each of TiO₂ and ZnO, 2.5 eV. Three changes of channel on silica were 0.95 eV off, against 0.57. Six conduction edges by internal photoemission were from 0.4 eV too low to 1.4 eV too high. These figures are from before hydrogen was tethered to the anions in the melt. The channel's gap, which the barrier for electrons subtracts, is unchecked, as are the density, the permittivity and the bonds.", "properties": {}}, "caveats": ["The barriers rest on the dipoles of the film's faces, which the potential and the assumed amount of hydrogen set, and the standard errors leave that out. The potential feels no long-range field, and nothing keeps a film unpolarised. So a stack's barriers are for the film's middle, between faces whose own can differ by 2 eV. An insulator that is grown on a sheet may meet it quite differently, and its screening of the sheet's gap isn't included.", "A stack has a gap if r²SCAN gives it over 0.3 eV at its one k-point. The others are averaged in, and the mean is unsound if they are the majority.", "By our own rule, a cell is partly crystallised if its cations' strongest Bragg peak is over half a perfect crystal's. Glassy ones have 0.15 to 0.4 of it, and some lie between.", "The hybrid's gaps of these glasses can miss those of real films by about 2 eV either way. Silica's is 9.9 eV against a measured 8.9 (Afanas'ev and Stesmans, 2000).", "The quick quench leaves defects in some films, such as molecules of water, or silicon with under four anions."], "caution": "Some of these results are doubtful; see the notes after them.", "this_stack": {"electron_barrier_ev": null, "hole_barrier_ev": null, "r2scan_gap_at_one_k_point_ev": 0.041}, "mean_of_all_stacks": {"electron_barrier_ev": null, "hole_barrier_ev": null, "percent_with_a_gap": 0.0}, "partly_crystallised": true, "strongest_bragg_peak_of_the_cations": 0.968, "closest_pair_across_without_hydrogen": {"atoms": "S–O", "angstrom": 2.96}, "hydrogens_on_no_anion": 0, "oxygens_with_two_or_more_hydrogens": 0, "quench_ps": 15.3, "structure_from_learned_potential": {"lattice_angstrom": [[10.97, 0.0, 0.0], [-5.485, 9.5, 0.0], [0.0, 0.0, 27.044]], "sites_fractional": [["W", 0.1834, 0.6468, 0.0478], ["S", 0.8484, 0.3112, 0.9888], ["S", 0.8512, 0.3153, 0.1049], ["W", 0.3478, 0.9792, 0.0492], ["S", 0.0172, 0.6472, 0.9891], ["S", 0.0154, 0.6475, 0.1036], ["W", 0.1824, 0.147, 0.0476], ["S", 0.85, 0.8143, 0.9882], ["S", 0.8484, 0.8118, 0.1023], ["W", 0.35, 0.4805, 0.0474], ["S", 0.0167, 0.1473, 0.9888], ["S", 0.0152, 0.1472, 0.1052], ["W", 0.516, 0.8127, 0.0488], ["S", 0.1826, 0.4802, 0.9897], ["S", 0.1828, 0.4798, 0.1053], ["W", 0.5155, 0.3137, 0.0481], ["S", 0.1859, 0.983, 0.9891], ["S", 0.1806, 0.9802, 0.1063], ["W", 0.6816, 0.6457, 0.0457], ["S", 0.3498, 0.3129, 0.9897], ["S", 0.3489, 0.3142, 0.1057], ["W", 0.8504, 0.9813, 0.047], ["S", 0.5146, 0.6478, 0.989], ["S", 0.5175, 0.6462, 0.1053], ["W", 0.6844, 0.1467, 0.0484], ["S", 0.35, 0.8148, 0.9916], ["S", 0.3493, 0.8126, 0.1067], ["W", 0.849, 0.4789, 0.0459], ["S", 0.5161, 0.1458, 0.9929], ["S", 0.5167, 0.147, 0.1064], ["W", 0.0177, 0.8152, 0.0463], ["S", 0.6807, 0.4774, 0.9882], ["S", 0.6841, 0.481, 0.1033], ["W", 0.0158, 0.3131, 0.047], ["S", 0.6819, 0.9777, 0.9912], ["S", 0.6839, 0.9802, 0.1061], ["O", 0.6512, 0.8814, 0.2153], ["La", 0.9838, 0.0604, 0.7424], ["N", 0.3124, 0.0589, 0.5647], ["N", 0.821, 0.1389, 0.7206], ["La", 0.449, 0.1444, 0.8833], ["O", 0.1764, 0.9805, 0.7566], ["O", 0.0701, 0.1007, 0.6414], ["Sr", 0.9227, 0.3584, 0.3275], ["Sr", 0.8751, 0.8359, 0.6295], ["La", 0.1986, 0.9993, 0.2372], ["Sr", 0.0255, 0.5762, 0.4426], ["Sr", 0.7387, 0.111, 0.8149], ["Sr", 0.9299, 0.0381, 0.3206], ["La", 0.0278, 0.9083, 0.4395], ["N", 0.423, 0.6149, 0.6893], ["N", 0.5389, 0.4994, 0.7888], ["O", 0.0717, 0.766, 0.6457], ["Sr", 0.7727, 0.2875, 0.5187], ["O", 0.3793, 0.9266, 0.2809], ["O", 0.6949, 0.242, 0.608], ["Sr", 0.5148, 0.3238, 0.5927], ["N", 0.5352, 0.1784, 0.8023], ["Sr", 0.0996, 0.9411, 0.8549], ["Sr", 0.3996, 0.759, 0.4804], ["O", 0.2768, 0.1873, 0.8577], ["N", 0.0229, 0.7705, 0.2444], ["N", 0.7364, 0.7543, 0.3118], ["N", 0.9695, 0.557, 0.5349], ["O", 0.7492, 0.4429, 0.3176], ["O", 0.6957, 0.916, 0.6059], ["Sr", 0.7645, 0.9452, 0.5177], ["Sr", 0.1392, 0.4682, 0.5548], ["O", 0.5845, 0.3513, 0.4948], ["Sr", 0.6264, 0.5464, 0.6993], ["Sr", 0.2582, 0.6926, 0.6595], ["O", 0.7279, 0.0903, 0.3208], ["La", 0.3823, 0.5768, 0.7776], ["La", 0.1448, 0.1361, 0.5566], ["Sr", 0.66, 0.0576, 0.405], ["O", 0.114, 0.2891, 0.3581], ["O", 0.4762, 0.4609, 0.3857], ["La", 0.0293, 0.247, 0.4423], ["O", 0.4666, 0.7928, 0.3897], ["O", 0.2139, 0.4916, 0.4578], ["Sr", 0.113, 0.2833, 0.8532], ["O", 0.695, 0.5769, 0.2105], ["O", 0.3888, 0.5638, 0.2848], ["O", 0.2104, 0.1712, 0.4607], ["O", 0.7017, 0.2808, 0.2125], ["N", 0.8242, 0.8173, 0.7231], ["O", 0.2736, 0.557, 0.8721], ["N", 0.1831, 0.3178, 0.7612], ["N", 0.6942, 0.5799, 0.6066], ["Sr", 0.5137, 0.6525, 0.5924], ["Sr", 0.463, 0.8184, 0.8871], ["La", 0.5668, 0.8399, 0.2836], ["N", 0.1221, 0.9576, 0.3566], ["Sr", 0.73, 0.7605, 0.8118], ["Sr", 0.6637, 0.7291, 0.4023], ["O", 0.4329, 0.2752, 0.6827], ["N", 0.9255, 0.6832, 0.8354], ["O", 0.0067, 0.3866, 0.2416], ["O", 0.0699, 0.4334, 0.6446], ["O", 0.8499, 0.6646, 0.4245], ["N", 0.1238, 0.6267, 0.3557], ["Sr", 0.6674, 0.3984, 0.4046], ["Sr", 0.2518, 0.3611, 0.6662], ["O", 0.3204, 0.7299, 0.5704], ["Sr", 0.7388, 0.4334, 0.8076], ["O", 0.9668, 0.8892, 0.5328], ["Sr", 0.2043, 0.3431, 0.2331], ["Sr", 0.9848, 0.7333, 0.74], ["Sr", 0.5131, 0.9884, 0.5922], ["Sr", 0.2503, 0.0213, 0.666], ["N", 0.923, 0.0262, 0.8315], ["La", 0.2889, 0.5474, 0.3619], ["La", 0.4018, 0.0965, 0.4815], ["Sr", 0.4066, 0.4347, 0.4784], ["O", 0.8159, 0.4706, 0.7213], ["O", 0.3904, 0.2544, 0.2826], ["La", 0.576, 0.5136, 0.2883], ["La", 0.3646, 0.2531, 0.7738], ["O", 0.8556, 0.9977, 0.4277], ["Sr", 0.9915, 0.387, 0.7392], ["O", 0.3177, 0.3833, 0.5685], ["O", 0.8509, 0.3115, 0.4252], ["N", 0.0627, 0.0878, 0.2425], ["Sr", 0.6197, 0.8763, 0.704], ["Sr", 0.8793, 0.1721, 0.6297], ["Sr", 0.8804, 0.5066, 0.6286], ["Sr", 0.8412, 0.8448, 0.2117], ["O", 0.9623, 0.2086, 0.53], ["La", 0.2882, 0.8706, 0.3701], ["Sr", 0.6256, 0.2099, 0.701], ["La", 0.1339, 0.7938, 0.5532], ["La", 0.9428, 0.7065, 0.3222], ["La", 0.2936, 0.2075, 0.3598], ["N", 0.5324, 0.8234, 0.8002], ["O", 0.6292, 0.0764, 0.8957], ["Sr", 0.7666, 0.6138, 0.5179], ["O", 0.5828, 0.692, 0.4959], ["Sr", 0.5779, 0.1829, 0.2861], ["O", 0.4327, 0.9517, 0.6824], ["O", 0.3062, 0.9074, 0.8667], ["Sr", 0.8939, 0.5221, 0.2053], ["Sr", 0.3731, 0.9272, 0.7768], ["Sr", 0.0567, 0.5762, 0.8792], ["O", 0.9382, 0.374, 0.8299], ["O", 0.5795, 0.024, 0.4976], ["N", 0.2167, 0.8558, 0.4607], ["O", 0.471, 0.1389, 0.3888], ["H", 0.6802, 0.2157, 0.1857], ["H", 0.9291, 0.301, 0.228], ["H", 0.306, 0.8368, 0.268], ["H", 0.639, 0.526, 0.1823], ["H", 0.6863, 0.1039, 0.9251], ["H", 0.8759, 0.6721, 0.8691], ["H", 0.8834, 0.0078, 0.8672], ["H", 0.303, 0.5308, 0.902]]}, "structure_after_r2scan": {"lattice_angstrom": [[10.97, 0.0, 0.0], [-5.485, 9.5, 0.0], [0.0, 0.0, 27.044]], "sites_fractional": [["W", 0.1854, 0.6258, 0.0485], ["S", 0.8544, 0.2948, 0.9888], ["S", 0.8559, 0.2977, 0.1068], ["W", 0.3329, 0.9524, 0.0495], ["S", 0.0186, 0.6259, 0.9895], ["S", 0.0181, 0.6269, 0.1049], ["W", 0.1847, 0.1257, 0.0482], ["S", 0.8561, 0.7934, 0.9903], ["S", 0.8548, 0.7896, 0.1027], ["W", 0.3514, 0.4609, 0.048], ["S", 0.0188, 0.1266, 0.9894], ["S", 0.0182, 0.1266, 0.1064], ["W", 0.5205, 0.7938, 0.0492], ["S", 0.1841, 0.4593, 0.99], ["S", 0.1851, 0.4594, 0.1068], ["W", 0.5163, 0.2919, 0.0486], ["S", 0.1861, 0.9676, 0.9855], ["S", 0.1828, 0.9654, 0.1112], ["W", 0.6783, 0.6228, 0.0466], ["S", 0.3514, 0.2926, 0.9899], ["S", 0.3509, 0.2932, 0.1068], ["W", 0.8532, 0.9611, 0.0479], ["S", 0.5146, 0.6279, 0.989], ["S", 0.5172, 0.6259, 0.1066], ["W", 0.6931, 0.1302, 0.0488], ["S", 0.3511, 0.7933, 0.9916], ["S", 0.3514, 0.792, 0.1074], ["W", 0.8487, 0.4567, 0.047], ["S", 0.5146, 0.1198, 0.9944], ["S", 0.5149, 0.1214, 0.1059], ["W", 0.0365, 0.8054, 0.0474], ["S", 0.6814, 0.4563, 0.9893], ["S", 0.6836, 0.4587, 0.1043], ["W", 0.0182, 0.2939, 0.048], ["S", 0.6866, 0.9583, 0.9915], ["S", 0.6878, 0.9606, 0.1065], ["O", 0.6427, 0.8794, 0.2123], ["La", 0.9821, 0.0677, 0.7417], ["N", 0.3116, 0.0663, 0.5653], ["N", 0.8169, 0.1451, 0.7208], ["La", 0.4463, 0.1402, 0.8852], ["O", 0.1779, 0.9862, 0.7579], ["O", 0.0702, 0.1091, 0.6423], ["Sr", 0.9201, 0.3648, 0.3277], ["Sr", 0.8775, 0.8453, 0.6278], ["La", 0.1961, 0.0092, 0.2355], ["Sr", 0.024, 0.5839, 0.442], ["Sr", 0.7415, 0.1206, 0.8163], ["Sr", 0.9246, 0.0435, 0.3215], ["La", 0.0261, 0.9144, 0.4395], ["N", 0.4256, 0.6229, 0.6883], ["N", 0.5398, 0.5072, 0.7877], ["O", 0.0717, 0.7727, 0.6471], ["Sr", 0.7715, 0.2947, 0.518], ["O", 0.3791, 0.9376, 0.2782], ["O", 0.695, 0.2491, 0.6082], ["Sr", 0.5146, 0.3302, 0.592], ["N", 0.5336, 0.1794, 0.8059], ["Sr", 0.1007, 0.9464, 0.8512], ["Sr", 0.3967, 0.7657, 0.4796], ["O", 0.2787, 0.1913, 0.8582], ["N", 0.0238, 0.777, 0.2428], ["N", 0.7343, 0.7644, 0.3111], ["N", 0.9681, 0.5629, 0.5351], ["O", 0.7489, 0.4511, 0.3165], ["O", 0.6956, 0.9234, 0.606], ["Sr", 0.7634, 0.9529, 0.5168], ["Sr", 0.1401, 0.475, 0.5541], ["O", 0.5846, 0.3602, 0.4949], ["Sr", 0.6277, 0.5553, 0.6987], ["Sr", 0.257, 0.6992, 0.6583], ["O", 0.7245, 0.0983, 0.3199], ["La", 0.3797, 0.5805, 0.7761], ["La", 0.1444, 0.1439, 0.5559], ["Sr", 0.6572, 0.0643, 0.4043], ["O", 0.1127, 0.2971, 0.3569], ["O", 0.4769, 0.4695, 0.3854], ["La", 0.027, 0.2543, 0.4418], ["O", 0.4648, 0.8, 0.3894], ["O", 0.2136, 0.4986, 0.4582], ["Sr", 0.1128, 0.2867, 0.8544], ["O", 0.6961, 0.5821, 0.2092], ["O", 0.3896, 0.5736, 0.2852], ["O", 0.2084, 0.1796, 0.461], ["O", 0.7007, 0.2838, 0.2109], ["N", 0.8287, 0.8287, 0.7225], ["O", 0.2715, 0.5571, 0.8723], ["N", 0.1816, 0.3258, 0.762], ["N", 0.695, 0.5882, 0.6072], ["Sr", 0.5138, 0.6613, 0.5908], ["Sr", 0.4599, 0.8147, 0.8872], ["La", 0.5617, 0.8455, 0.2818], ["N", 0.1189, 0.9637, 0.357], ["Sr", 0.7301, 0.7649, 0.8119], ["Sr", 0.6615, 0.7367, 0.4022], ["O", 0.4348, 0.2826, 0.6836], ["N", 0.9238, 0.6881, 0.8335], ["O", 0.0049, 0.3895, 0.2418], ["O", 0.0706, 0.4404, 0.6453], ["O", 0.846, 0.6701, 0.4249], ["N", 0.123, 0.6343, 0.3564], ["Sr", 0.6665, 0.4066, 0.4042], ["Sr", 0.255, 0.3695, 0.6651], ["O", 0.3209, 0.7362, 0.5706], ["Sr", 0.7375, 0.4387, 0.8078], ["O", 0.9643, 0.8953, 0.5336], ["Sr", 0.2049, 0.351, 0.2391], ["Sr", 0.9864, 0.7389, 0.7391], ["Sr", 0.5133, 0.9951, 0.5916], ["Sr", 0.2501, 0.0285, 0.6659], ["N", 0.9213, 0.0312, 0.8311], ["La", 0.2875, 0.5547, 0.363], ["La", 0.4017, 0.1033, 0.4806], ["Sr", 0.4066, 0.4422, 0.4783], ["O", 0.8148, 0.4772, 0.7217], ["O", 0.3852, 0.2649, 0.2819], ["La", 0.5748, 0.5228, 0.2878], ["La", 0.3685, 0.258, 0.7748], ["O", 0.8529, 0.0058, 0.4272], ["Sr", 0.9886, 0.3917, 0.7386], ["O", 0.319, 0.3917, 0.569], ["O", 0.8484, 0.3181, 0.4248], ["N", 0.0561, 0.0922, 0.2421], ["Sr", 0.6191, 0.8826, 0.703], ["Sr", 0.8798, 0.1796, 0.6283], ["Sr", 0.882, 0.5135, 0.6283], ["Sr", 0.838, 0.8496, 0.2107], ["O", 0.9601, 0.2154, 0.5301], ["La", 0.2866, 0.8788, 0.3682], ["Sr", 0.6259, 0.2175, 0.6994], ["La", 0.1351, 0.8024, 0.5527], ["La", 0.9404, 0.7155, 0.3219], ["La", 0.2919, 0.2148, 0.3602], ["N", 0.5244, 0.8184, 0.7999], ["O", 0.6283, 0.067, 0.8971], ["Sr", 0.7663, 0.6216, 0.5173], ["O", 0.5814, 0.699, 0.4961], ["Sr", 0.5747, 0.1916, 0.285], ["O", 0.433, 0.9585, 0.6828], ["O", 0.3024, 0.9013, 0.8663], ["Sr", 0.8934, 0.526, 0.2077], ["Sr", 0.3743, 0.9331, 0.7763], ["Sr", 0.0624, 0.5882, 0.8766], ["O", 0.9369, 0.3791, 0.8302], ["O", 0.579, 0.0316, 0.4978], ["N", 0.2172, 0.8643, 0.4608], ["O", 0.4708, 0.1484, 0.3882], ["H", 0.6869, 0.2099, 0.1885], ["H", 0.9294, 0.302, 0.2285], ["H", 0.305, 0.8504, 0.264], ["H", 0.6372, 0.5296, 0.1818], ["H", 0.6882, 0.0996, 0.9257], ["H", 0.8869, 0.6858, 0.8692], ["H", 0.8857, 0.0124, 0.8674], ["H", 0.3069, 0.5305, 0.9006]]}, "definitions": "The barrier for holes is the channel's valence edge less the insulator's, and that for electrons is the insulator's conduction edge less the channel's. By our own rule, the glass's valence edge passes over one filled level for every 20 anions, which in oxides usually puts it 0.2 to 0.7 eV under the highest, and with nitrogen can put it further. Its conduction edge passes over up to as many empty levels that are spread over fewer than ten atoms.", "notes_on_the_results": {"caveats": ["Half or more of this design's stacks partly crystallised, so its mean barriers aren't those of a wholly amorphous insulator."], "why_null": "Most of this design's stacks have no gap, so charge can cross their interfaces and pin the line-up. The mean barriers are left null, as are those of each stack with no gap."}, "run_times": ["r²SCAN and HSE06 on the channel in our DFT code, 2 runs (3 to 12 atoms): 22 to 28 s each on 16 vCPUs (AMD EPYC, Intel Xeon).", "melt, quench and vibrations of the glass with PET-MAD, 6 runs (100 atoms): 1,282 to 2,159 s each on 4 vCPUs (AMD EPYC).", "r²SCAN relaxation of the glass in our DFT code, 6 runs (100 atoms): 199 to 1,052 s each on 16 vCPUs (AMD EPYC, Intel Xeon).", "levels of the glass in our DFT code, once with HSE06 and twice with dielectric-dependent PBE0, 6 runs (100 atoms): 358 to 987 s each on 16 vCPUs (AMD EPYC, Intel Xeon).", "melt and quench of the film with PET-MAD, 16 runs (119 atoms): 1,651 to 2,405 s each on 4 vCPUs (AMD EPYC).", "relaxation of the sheet on the film with PET-MAD and D3, 16 runs (155 atoms): 292 to 1,172 s each on 4 vCPUs (AMD EPYC).", "r²SCAN+rVV10 relaxation of the stack in our DFT code, 16 runs (155 atoms): 101 to 219 s each on 16 vCPUs (AMD EPYC, Intel Xeon)."]}